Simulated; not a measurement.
{"formula": "Ta4FeSi", "space_group": "P4/mcc", "property": "relaxed structure and formation energy", "method": {"name": "r²SCAN", "program": "our DFT code", "known_error": "On magnetic metals in our tests, it missed measured formation enthalpies by 0.08 eV per atom and volumes by 2% on average. Its competing phases and elements may have used any of our builds. Put on one zero, their energies agreed within 0.13 meV per atom in nine of ten, but about one magnetic run in fifty ended in another state."}, "notes": ["A learned potential took the relaxation's first steps, and DFT finished it. No distortion of lower symmetry was looked for, except any that an order of spins or orbitals brings, so the crystal may be unstable against one.", "The values with spin–orbit coupling rest on a further run, with no atom moved and the spins started along c. All the others leave it out. In our tests on six compounds, our DFT code and VASP differed by 0.01 eV per atom on average in the coupling's effect on the formation energy.", "The hull is built from a list of measured and predicted phases of these elements, in the same method. Most of those were relaxed by a learned potential and then loosely by DFT, which in a few left the potential's cell as it was.", "In our tests the cohesive energies of 22 transition metals missed by 0.4 eV per atom on average, and a compound carries its elements' errors in proportion.", "The states at the Fermi level are averaged over about 0.1 eV.", "The formation energy is relative to bcc Ta, ferromagnetic bcc Fe and diamond Si.", "Our list of phases has no other structure of this formula, so none was compared.", "r²SCAN puts the magnetic metals Cr, Fe and Co too low in energy beside many of their compounds, so one that has been made can seem unstable, most of all where that element is among its competing phases. In our tests, the formation energies of CoSb, Co₂P, Zr₂Co, HfCo₂, FeGe, FeSi and Cr₃Si lay about 0.1 to 0.2 eV per atom above measured ones, but those of Pt's alloys with Cr or Fe (CrPt₃, FePt, FePt₃ and Fe₃Pt) lay about as far below.", "r²SCAN can give a metal moments that are too large, or that the real one lacks, and can choose the wrong order."], "structure": {"cell": {"a": 6.223, "c": 4.95}, "sites": [["Ta", "8m", 0.154, 0.333, 0], ["Fe", "2a", 0, 0, 0.25], ["Si", "2c", 0.5, 0.5, 0.25]], "relaxed_in": "r²SCAN", "before_relaxation": {"source": "a calculated one, made by putting other elements into a structure from the Materials Project or the Crystallography Open Database and relaxing it with the learned potential PET-OMat", "space_group": "P4/mcc", "cell": {"a": 6.187, "c": 5.042}, "sites": [["Ta", "8m", 0.1532, 0.3301, 0], ["Fe", "2a", 0, 0, 0.25], ["Si", "2c", 0.5, 0.5, 0.25]]}}, "values": {"formation_energy_eV_per_atom": -0.309, "energy_above_hull_meV_per_atom": 43, "cohesive_energy_eV_per_atom": 7.17, "band_gap_eV": 0.0, "states_at_fermi_level_per_eV_per_atom": 0.69, "unenhanced_sommerfeld_coefficient_mJ_per_K2_per_mol_of_atoms": 1.62, "density_g_per_cm3": 13.99, "volume_Å3_per_atom": 15.98, "magnetic_order": "antiferromagnetic", "kind_of_order_is_decided_in_this_method": true, "net_moment_μB_per_formula_unit": 0.0, "formation_energy_with_spin_orbit_eV_per_atom": -0.321, "band_gap_with_spin_orbit_eV": 0.0, "states_at_fermi_level_with_spin_orbit_per_eV_per_atom": 0.68, "dimensions_of_bonding": 3, "is_polar": false, "nearest_neighbours_Å": {"Fe–Fe": 2.47, "Si–Si": 2.47, "Ta–Fe": 2.6}, "neighbours": {"Ta": "2 Fe at 2.60 Å, 2 Si at 2.69 Å and 11 Ta at 2.83 to 3.38 Å", "Fe": "2 Fe at 2.47 Å and 8 Ta at 2.60 Å", "Si": "2 Si at 2.47 Å and 8 Ta at 2.69 Å"}, "lowest_mixture_of_other_formulas": [{"formula": "Ta3Si", "space_group": "P4_2/n", "share_of_atoms": 0.667, "formation_energy_eV_per_atom": -0.482, "structure_is_from": "the Materials Project"}, {"formula": "Ta7Fe6", "space_group": "R-3m", "share_of_atoms": 0.167, "formation_energy_eV_per_atom": -0.089, "structure_is_from": "the Materials Project"}, {"formula": "Ta6Fe7", "space_group": "R-3m", "share_of_atoms": 0.167, "formation_energy_eV_per_atom": -0.094, "structure_is_from": "the Materials Project"}], "energy_above_that_mixture_meV_per_atom": 43}, "notes_on_the_results": {"notes": ["The relaxed crystal is itself among the listed phases, one from Alexandria."]}, "run_times": {"relaxation_and_ground_state": ["Our DFT code, r²SCAN single point, 9 runs (12 atoms): from 8 s (160 k-points, light settings) to 37 s (144 k-points, spin-polarised, light settings) on 4 vCPUs (AMD EPYC), summing to 2.7 min.", "Our DFT code, r²SCAN single point, 13 runs (spin-polarised): from 10 s (24 atoms, 72 k-points, light settings) to 43 s (24 atoms, 224 k-points) on 16 vCPUs (AMD EPYC), summing to 4.2 min.", "Our DFT code, r²SCAN relaxation, 5 runs: from 10 s (12 atoms, 180 k-points, 7 steps) to 87 s (24 atoms, 90 k-points, spin-polarised, 7 steps) on 16 vCPUs (AMD EPYC), summing to 3.3 min.", "Our DFT code, r²SCAN single point with band energies (24 atoms, 224 k-points, bands at 74 k-points, spin-polarised): 57 s on 16 vCPUs (AMD EPYC).", "Our DFT code, r²SCAN single point with density of states (24 atoms, 54 k-points, 432-point k-mesh for the density of states, spin-polarised): 26 s on 16 vCPUs (AMD EPYC).", "Our DFT code, r²SCAN+SOC single point with density of states (24 atoms, 54 k-points, 432-point k-mesh for the density of states): 90 s on 16 vCPUs (AMD EPYC).", "Together these used 3.0 vCPU-hours."]}}